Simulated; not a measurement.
{"series": "On the (111) face of a fluorite difluoride, a metal atom takes 2 H in exchange for the surface's halide", "what_changes": "the compound", "about": "These values are gathered from the members' own records, and the series may have further members that aren't given here. A pair of members is compared in the methods that have both. The methods disagree on it if two put it in opposite orders, each by more than any stated margin, and it's otherwise too close to tell if one is within that margin. Signs are counted likewise. A percentage is null where the mean size is within the margin. Agreement between methods doesn't show that they're right.", "quantities": [{"quantity": "the energy to take up the last ligand from its acid, in eV", "methods_and_checks": ["A model of a step in thermal atomic layer etching. Materials and reagents are varied systematically, so this pair needn't be a known or workable etch. Each value is the energy of its equation's right side less the left, so a large positive one is a very unfavourable step. What isn't in square brackets is a gas. Each gas is the one written molecule, though some would condense or form dimers, as those of Al and Ga do strongly. Plane-wave PAW DFT, with no zero-point terms. Learned potentials proposed the structures, r²SCAN+rVV10 converged them, and any other method is a single point on those. RPBE has no dispersion term, so can put a state that dispersion binds, as it does a large adsorbed molecule, far too high. This sort missed our check against the temperatures at which chlorosilanes and TiCl₄ begin to etch fluoride powders, which tests only an order. Over 17 cases, the energy of an atom's whole removal from one flat face in r²SCAN+rVV10 put 28 of 38 like pairs (74%) in the measured order, where the mark was 75% and chance gives 50%. Those cases rest on seven slabs, and no other ligand or sort of surface was tested. With two or more ligands on the atom, one search alone can miss a far lower form. "], "members": [{"member": "BaF₂", "note": "[Ba with 1 H] + H₂ → [Ba with 2 H] + HF. With 2 H, a form with a ligand on a neighbouring atom may lie lower.", "r²SCAN+rVV10": 2.52, "HSE06-D3(BJ)": 2.3, "rev-vdW-DF2": 2.46, "RPBE": 2.32, "ωB97M-V": 2.4}, {"member": "CaF₂", "note": "[Ca with 1 H] + H₂ → [Ca with 2 H] + HF. With 2 H, a form with a ligand on a neighbouring atom may lie lower.", "r²SCAN+rVV10": 2.55, "HSE06-D3(BJ)": 2.33, "rev-vdW-DF2": 2.47, "RPBE": 2.31, "ωB97M-V": 2.43}, {"member": "CdF₂", "note": "One of its states wasn't found as a sound minimum, though it may have one."}, {"member": "PbF₂", "note": "[Pb with 1 H] + H₂ → [Pb with 2 H] + HF. With 1 H, 1 H lies under the surface, and no way there was calculated. So that state's energy isn't that of binding on top. With 1 H, 1 of the surface's own F has gone to a new site, and that state's energy includes this, on which the methods can differ much. With 2 H, 1 H lies under the surface, and no way there was calculated. So that state's energy isn't that of binding on top. With 2 H, 2 of the surface's own F have gone to new sites, and that state's energy includes this, on which the methods can differ much. By a learned potential, the surface with 2 H on its Pb atom and 2 F fewer is metastable by about 1.4 eV. With a first anionic ligand this site rebuilds locally, which in three cases gained only 0.1 to 0.2 eV in r²SCAN+rVV10. The other methods probably differ mostly over that, and not over the exchange. The vacancy rebuilds likewise. The whole face can rebuild to a lower form. Its own record lists a doubt.", "r²SCAN+rVV10": 1.71, "HSE06-D3(BJ)": 1.41, "rev-vdW-DF2": 1.63, "RPBE": 1.41, "ωB97M-V": 1.65}, {"member": "SrF₂", "note": "[Sr with 1 H] + H₂ → [Sr with 2 H] + HF.", "r²SCAN+rVV10": 2.53, "HSE06-D3(BJ)": 2.32, "rev-vdW-DF2": 2.46, "RPBE": 2.31, "ωB97M-V": 2.4}], "agreement": {"margin": 0.03, "all methods but RPBE": {"on_each_member's_sign": {"agree": 4, "disagree": 0}, "on_each_pair's_order": {"agree": 3, "disagree": 0, "too_close_to_tell": 3}}, "all methods": {"on_each_member's_sign": {"agree": 4, "disagree": 0}, "on_each_pair's_order": {"agree": 3, "disagree": 0, "too_close_to_tell": 3}}, "HSE06-D3(BJ) against r²SCAN+rVV10": {"on_each_member's_sign": {"agree": 4, "disagree": 0}, "on_each_pair's_order": {"agree": 3, "disagree": 0, "too_close_to_tell": 3}, "mean_difference": -0.237, "mean_absolute_difference_as_percent_of_the_mean_size": 10.2, "mean_absolute_difference_in_changes_between_members_as_percent_of_their_mean_size": 10.7}, "rev-vdW-DF2 against r²SCAN+rVV10": {"on_each_member's_sign": {"agree": 4, "disagree": 0}, "on_each_pair's_order": {"agree": 3, "disagree": 0, "too_close_to_tell": 3}, "mean_difference": -0.0725, "mean_absolute_difference_as_percent_of_the_mean_size": 3.1, "mean_absolute_difference_in_changes_between_members_as_percent_of_their_mean_size": 2.8}, "ωB97M-V against r²SCAN+rVV10": {"on_each_member's_sign": {"agree": 4, "disagree": 0}, "on_each_pair's_order": {"agree": 3, "disagree": 0, "too_close_to_tell": 3}, "mean_difference": -0.107, "mean_absolute_difference_as_percent_of_the_mean_size": 4.6, "mean_absolute_difference_in_changes_between_members_as_percent_of_their_mean_size": 8.3}, "RPBE against r²SCAN+rVV10": {"on_each_member's_sign": {"agree": 4, "disagree": 0}, "on_each_pair's_order": {"agree": 3, "disagree": 0, "too_close_to_tell": 3}, "mean_difference": -0.24, "mean_absolute_difference_as_percent_of_the_mean_size": 10.3, "mean_absolute_difference_in_changes_between_members_as_percent_of_their_mean_size": 12.6}}}, {"quantity": "the energy for the atom to leave with its ligands, in eV", "methods_and_checks": ["A model of a step in thermal atomic layer etching. Materials and reagents are varied systematically, so this pair needn't be a known or workable etch. Each value is the energy of its equation's right side less the left, so a large positive one is a very unfavourable step. What isn't in square brackets is a gas. Each gas is the one written molecule, though some would condense or form dimers, as those of Al and Ga do strongly. Plane-wave PAW DFT, with no zero-point terms. Learned potentials proposed the structures, r²SCAN+rVV10 converged them, and any other method is a single point on those. RPBE has no dispersion term, so can put a state that dispersion binds, as it does a large adsorbed molecule, far too high. This sort missed our check against the temperatures at which chlorosilanes and TiCl₄ begin to etch fluoride powders, which tests only an order. Over 17 cases, the energy of an atom's whole removal from one flat face in r²SCAN+rVV10 put 28 of 38 like pairs (74%) in the measured order, where the mark was 75% and chance gives 50%. Those cases rest on seven slabs, and no other ligand or sort of surface was tested. With two or more ligands on the atom, one search alone can miss a far lower form. "], "members": [{"member": "BaF₂", "note": "[Ba with 2 H] → [vacancy] + BaH₂. With 2 H, a form with a ligand on a neighbouring atom may lie lower.", "r²SCAN+rVV10": 5.83, "HSE06-D3(BJ)": 5.81, "rev-vdW-DF2": 5.42, "RPBE": 4.32, "ωB97M-V": 6.06}, {"member": "CaF₂", "note": "[Ca with 2 H] → [vacancy] + CaH₂. With 2 H, a form with a ligand on a neighbouring atom may lie lower.", "r²SCAN+rVV10": 6.15, "HSE06-D3(BJ)": 6.11, "rev-vdW-DF2": 5.63, "RPBE": 4.6, "ωB97M-V": 6.15}, {"member": "CdF₂", "note": "One of its states wasn't found as a sound minimum, though it may have one."}, {"member": "PbF₂", "note": "[Pb with 2 H] → [vacancy] + PbH₂. With 2 H, 1 H lies under the surface, and no way there was calculated. So that state's energy isn't that of binding on top. With 2 H, 2 of the surface's own F have gone to new sites, and that state's energy includes this, on which the methods can differ much. By a learned potential, the surface with 2 H on its Pb atom and 2 F fewer is metastable by about 1.4 eV. With a first anionic ligand this site rebuilds locally, which in three cases gained only 0.1 to 0.2 eV in r²SCAN+rVV10. The other methods probably differ mostly over that, and not over the exchange. The vacancy rebuilds likewise. The whole face can rebuild to a lower form. Its own record lists a doubt.", "r²SCAN+rVV10": 1.77, "HSE06-D3(BJ)": 1.97, "rev-vdW-DF2": 1.88, "RPBE": 1.26, "ωB97M-V": 1.62}, {"member": "SrF₂", "note": "[Sr with 2 H] → [vacancy] + SrH₂.", "r²SCAN+rVV10": 6.41, "HSE06-D3(BJ)": 6.35, "rev-vdW-DF2": 5.91, "RPBE": 4.87, "ωB97M-V": 6.46}], "agreement": {"margin": 0.03, "all methods but RPBE": {"on_each_member's_sign": {"agree": 4, "disagree": 0}, "on_each_pair's_order": {"agree": 6, "disagree": 0}}, "all methods": {"on_each_member's_sign": {"agree": 4, "disagree": 0}, "on_each_pair's_order": {"agree": 6, "disagree": 0}}, "HSE06-D3(BJ) against r²SCAN+rVV10": {"on_each_member's_sign": {"agree": 4, "disagree": 0}, "on_each_pair's_order": {"agree": 6, "disagree": 0}, "mean_difference": 0.02, "mean_absolute_difference_as_percent_of_the_mean_size": 1.6, "mean_absolute_difference_in_changes_between_members_as_percent_of_their_mean_size": 5.6}, "rev-vdW-DF2 against r²SCAN+rVV10": {"on_each_member's_sign": {"agree": 4, "disagree": 0}, "on_each_pair's_order": {"agree": 6, "disagree": 0}, "mean_difference": -0.33, "mean_absolute_difference_as_percent_of_the_mean_size": 7.6, "mean_absolute_difference_in_changes_between_members_as_percent_of_their_mean_size": 13.9}, "ωB97M-V against r²SCAN+rVV10": {"on_each_member's_sign": {"agree": 4, "disagree": 0}, "on_each_pair's_order": {"agree": 6, "disagree": 0}, "mean_difference": 0.0325, "mean_absolute_difference_as_percent_of_the_mean_size": 2.1, "mean_absolute_difference_in_changes_between_members_as_percent_of_their_mean_size": 8.4}, "RPBE against r²SCAN+rVV10": {"on_each_member's_sign": {"agree": 4, "disagree": 0}, "on_each_pair's_order": {"agree": 6, "disagree": 0}, "mean_difference": -1.28, "mean_absolute_difference_as_percent_of_the_mean_size": 25.3, "mean_absolute_difference_in_changes_between_members_as_percent_of_their_mean_size": 22.1}}}, {"quantity": "the energy of the whole removal from this site, in eV", "methods_and_checks": ["A model of a step in thermal atomic layer etching. Materials and reagents are varied systematically, so this pair needn't be a known or workable etch. Each value is the energy of its equation's right side less the left, so a large positive one is a very unfavourable step. What isn't in square brackets is a gas. Each gas is the one written molecule, though some would condense or form dimers, as those of Al and Ga do strongly. Plane-wave PAW DFT, with no zero-point terms. Learned potentials proposed the structures, r²SCAN+rVV10 converged them, and any other method is a single point on those. RPBE has no dispersion term, so can put a state that dispersion binds, as it does a large adsorbed molecule, far too high. This sort missed our check against the temperatures at which chlorosilanes and TiCl₄ begin to etch fluoride powders, which tests only an order. Over 17 cases, the energy of an atom's whole removal from one flat face in r²SCAN+rVV10 put 28 of 38 like pairs (74%) in the measured order, where the mark was 75% and chance gives 50%. Those cases rest on seven slabs, and no other ligand or sort of surface was tested. With two or more ligands on the atom, one search alone can miss a far lower form. "], "members": [{"member": "BaF₂", "note": "[surface] + 2 H₂ → [vacancy] + BaH₂ + 2 HF.", "r²SCAN+rVV10": 10.86, "HSE06-D3(BJ)": 10.4, "rev-vdW-DF2": 10.33, "RPBE": 8.95, "ωB97M-V": 10.84}, {"member": "CaF₂", "note": "[surface] + 2 H₂ → [vacancy] + CaH₂ + 2 HF.", "r²SCAN+rVV10": 11.24, "HSE06-D3(BJ)": 10.77, "rev-vdW-DF2": 10.55, "RPBE": 9.21, "ωB97M-V": 10.99}, {"member": "CdF₂", "note": "[surface] + 2 H₂ → [vacancy] + CdH₂ + 2 HF.", "r²SCAN+rVV10": 5.25, "HSE06-D3(BJ)": 4.36, "rev-vdW-DF2": 4.21, "RPBE": 2.79, "ωB97M-V": 5.0}, {"member": "PbF₂", "note": "[surface] + 2 H₂ → [vacancy] + PbH₂ + 2 HF. With a first anionic ligand this site rebuilds locally, which in three cases gained only 0.1 to 0.2 eV in r²SCAN+rVV10. The other methods probably differ mostly over that, and not over the exchange. The vacancy rebuilds likewise. The whole face can rebuild to a lower form. Its own record lists a doubt.", "r²SCAN+rVV10": 5.03, "HSE06-D3(BJ)": 4.98, "rev-vdW-DF2": 5.53, "RPBE": 5.03, "ωB97M-V": 4.8}, {"member": "SrF₂", "note": "[surface] + 2 H₂ → [vacancy] + SrH₂ + 2 HF.", "r²SCAN+rVV10": 11.46, "HSE06-D3(BJ)": 10.97, "rev-vdW-DF2": 10.81, "RPBE": 9.48, "ωB97M-V": 11.25}], "agreement": {"margin": 0.03, "all methods but RPBE": {"on_each_member's_sign": {"agree": 5, "disagree": 0}, "on_each_pair's_order": {"agree": 9, "disagree": 1}}, "all methods": {"on_each_member's_sign": {"agree": 5, "disagree": 0}, "on_each_pair's_order": {"agree": 9, "disagree": 1}}, "HSE06-D3(BJ) against r²SCAN+rVV10": {"on_each_member's_sign": {"agree": 5, "disagree": 0}, "on_each_pair's_order": {"agree": 9, "disagree": 1}, "mean_difference": -0.472, "mean_absolute_difference_as_percent_of_the_mean_size": 5.4, "mean_absolute_difference_in_changes_between_members_as_percent_of_their_mean_size": 9.1}, "rev-vdW-DF2 against r²SCAN+rVV10": {"on_each_member's_sign": {"agree": 5, "disagree": 0}, "on_each_pair's_order": {"agree": 9, "disagree": 1}, "mean_difference": -0.482, "mean_absolute_difference_as_percent_of_the_mean_size": 7.8, "mean_absolute_difference_in_changes_between_members_as_percent_of_their_mean_size": 17.2}, "ωB97M-V against r²SCAN+rVV10": {"on_each_member's_sign": {"agree": 5, "disagree": 0}, "on_each_pair's_order": {"agree": 10, "disagree": 0}, "mean_difference": -0.192, "mean_absolute_difference_as_percent_of_the_mean_size": 2.2, "mean_absolute_difference_in_changes_between_members_as_percent_of_their_mean_size": 2.7}, "RPBE against r²SCAN+rVV10": {"on_each_member's_sign": {"agree": 5, "disagree": 0}, "on_each_pair's_order": {"agree": 9, "disagree": 1}, "mean_difference": -1.68, "mean_absolute_difference_as_percent_of_the_mean_size": 19.1, "mean_absolute_difference_in_changes_between_members_as_percent_of_their_mean_size": 26.7}}}, {"quantity": "the energy of the whole removal from the bulk crystal, in eV", "methods_and_checks": ["A model of a step in thermal atomic layer etching. Materials and reagents are varied systematically, so this pair needn't be a known or workable etch. Each value is the energy of its equation's right side less the left, so a large positive one is a very unfavourable step. What isn't in square brackets is a gas. Each gas is the one written molecule, though some would condense or form dimers, as those of Al and Ga do strongly. Plane-wave PAW DFT, with no zero-point terms. Learned potentials proposed the structures, r²SCAN+rVV10 converged them, and any other method is a single point on those. RPBE has no dispersion term, so can put a state that dispersion binds, as it does a large adsorbed molecule, far too high. This sort missed our check against the temperatures at which chlorosilanes and TiCl₄ begin to etch fluoride powders, which tests only an order. Over 17 cases, the energy of an atom's whole removal from one flat face in r²SCAN+rVV10 put 28 of 38 like pairs (74%) in the measured order, where the mark was 75% and chance gives 50%. Those cases rest on seven slabs, and no other ligand or sort of surface was tested. With two or more ligands on the atom, one search alone can miss a far lower form. "], "members": [{"member": "BaF₂", "note": "[Ba's share of the crystal] + 2 H₂ → BaH₂ + 2 HF.", "r²SCAN+rVV10": 8.91, "HSE06-D3(BJ)": 8.55, "rev-vdW-DF2": 8.52, "RPBE": 7.44, "ωB97M-V": 8.8}, {"member": "CaF₂", "note": "[Ca's share of the crystal] + 2 H₂ → CaH₂ + 2 HF.", "r²SCAN+rVV10": 9.3, "HSE06-D3(BJ)": 8.88, "rev-vdW-DF2": 8.76, "RPBE": 7.65, "ωB97M-V": 8.93}, {"member": "CdF₂", "note": "[Cd's share of the crystal] + 2 H₂ → CdH₂ + 2 HF.", "r²SCAN+rVV10": 3.78, "HSE06-D3(BJ)": 3.09, "rev-vdW-DF2": 2.96, "RPBE": 1.88, "ωB97M-V": 3.48}, {"member": "PbF₂", "note": "[Pb's share of the crystal] + 2 H₂ → PbH₂ + 2 HF. Its own record lists a doubt.", "r²SCAN+rVV10": 4.76, "HSE06-D3(BJ)": 4.23, "rev-vdW-DF2": 4.51, "RPBE": 3.49, "ωB97M-V": 4.43}, {"member": "SrF₂", "note": "[Sr's share of the crystal] + 2 H₂ → SrH₂ + 2 HF.", "r²SCAN+rVV10": 9.3, "HSE06-D3(BJ)": 8.9, "rev-vdW-DF2": 8.79, "RPBE": 7.72, "ωB97M-V": 9.01}], "agreement": {"margin": 0.03, "all methods but RPBE": {"on_each_member's_sign": {"agree": 5, "disagree": 0}, "on_each_pair's_order": {"agree": 9, "disagree": 0, "too_close_to_tell": 1}}, "all methods": {"on_each_member's_sign": {"agree": 5, "disagree": 0}, "on_each_pair's_order": {"agree": 9, "disagree": 0, "too_close_to_tell": 1}}, "HSE06-D3(BJ) against r²SCAN+rVV10": {"on_each_member's_sign": {"agree": 5, "disagree": 0}, "on_each_pair's_order": {"agree": 9, "disagree": 0, "too_close_to_tell": 1}, "mean_difference": -0.48, "mean_absolute_difference_as_percent_of_the_mean_size": 6.7, "mean_absolute_difference_in_changes_between_members_as_percent_of_their_mean_size": 5.1}, "rev-vdW-DF2 against r²SCAN+rVV10": {"on_each_member's_sign": {"agree": 5, "disagree": 0}, "on_each_pair's_order": {"agree": 9, "disagree": 0, "too_close_to_tell": 1}, "mean_difference": -0.502, "mean_absolute_difference_as_percent_of_the_mean_size": 7.0, "mean_absolute_difference_in_changes_between_members_as_percent_of_their_mean_size": 8.3}, "ωB97M-V against r²SCAN+rVV10": {"on_each_member's_sign": {"agree": 5, "disagree": 0}, "on_each_pair's_order": {"agree": 9, "disagree": 0, "too_close_to_tell": 1}, "mean_difference": -0.28, "mean_absolute_difference_as_percent_of_the_mean_size": 3.9, "mean_absolute_difference_in_changes_between_members_as_percent_of_their_mean_size": 3.6}, "RPBE against r²SCAN+rVV10": {"on_each_member's_sign": {"agree": 5, "disagree": 0}, "on_each_pair's_order": {"agree": 9, "disagree": 0, "too_close_to_tell": 1}, "mean_difference": -1.57, "mean_absolute_difference_as_percent_of_the_mean_size": 21.8, "mean_absolute_difference_in_changes_between_members_as_percent_of_their_mean_size": 9.2}}}, {"quantity": "the energy to take up the last ligand from another reagent, in eV", "methods_and_checks": ["A model of a step in thermal atomic layer etching. Materials and reagents are varied systematically, so this pair needn't be a known or workable etch. Each value is the energy of its equation's right side less the left, so a large positive one is a very unfavourable step. What isn't in square brackets is a gas. Each gas is the one written molecule, though some would condense or form dimers, as those of Al and Ga do strongly. Plane-wave PAW DFT, with no zero-point terms. Learned potentials proposed the structures, r²SCAN+rVV10 converged them, and any other method is a single point on those. RPBE has no dispersion term, so can put a state that dispersion binds, as it does a large adsorbed molecule, far too high. This sort missed our check against the temperatures at which chlorosilanes and TiCl₄ begin to etch fluoride powders, which tests only an order. Over 17 cases, the energy of an atom's whole removal from one flat face in r²SCAN+rVV10 put 28 of 38 like pairs (74%) in the measured order, where the mark was 75% and chance gives 50%. Those cases rest on seven slabs, and no other ligand or sort of surface was tested. With two or more ligands on the atom, one search alone can miss a far lower form. "], "members": [{"member": "BaF₂", "note": "[Ba with 1 H] + SiH₄ → [Ba with 2 H] + SiH₃F. With 2 H, a form with a ligand on a neighbouring atom may lie lower.", "r²SCAN+rVV10": 1.37, "HSE06-D3(BJ)": 1.3, "rev-vdW-DF2": 1.36, "RPBE": 1.35, "ωB97M-V": 1.3}, {"member": "CaF₂", "note": "[Ca with 1 H] + SiH₄ → [Ca with 2 H] + SiH₃F. With 2 H, a form with a ligand on a neighbouring atom may lie lower.", "r²SCAN+rVV10": 1.39, "HSE06-D3(BJ)": 1.33, "rev-vdW-DF2": 1.36, "RPBE": 1.33, "ωB97M-V": 1.32}, {"member": "CdF₂", "note": "One of its states wasn't found as a sound minimum, though it may have one."}, {"member": "PbF₂", "note": "[Pb with 1 H] + SiH₄ → [Pb with 2 H] + SiH₃F. With 1 H, 1 H lies under the surface, and no way there was calculated. So that state's energy isn't that of binding on top. With 1 H, 1 of the surface's own F has gone to a new site, and that state's energy includes this, on which the methods can differ much. With 2 H, 1 H lies under the surface, and no way there was calculated. So that state's energy isn't that of binding on top. With 2 H, 2 of the surface's own F have gone to new sites, and that state's energy includes this, on which the methods can differ much. By a learned potential, the surface with 2 H on its Pb atom and 2 F fewer is metastable by about 1.4 eV. With a first anionic ligand this site rebuilds locally, which in three cases gained only 0.1 to 0.2 eV in r²SCAN+rVV10. The other methods probably differ mostly over that, and not over the exchange. The vacancy rebuilds likewise. The whole face can rebuild to a lower form. Its own record lists a doubt.", "r²SCAN+rVV10": 0.56, "HSE06-D3(BJ)": 0.41, "rev-vdW-DF2": 0.53, "RPBE": 0.43, "ωB97M-V": 0.55}, {"member": "SrF₂", "note": "[Sr with 1 H] + SiH₄ → [Sr with 2 H] + SiH₃F.", "r²SCAN+rVV10": 1.37, "HSE06-D3(BJ)": 1.32, "rev-vdW-DF2": 1.35, "RPBE": 1.34, "ωB97M-V": 1.3}], "agreement": {"margin": 0.03, "all methods but RPBE": {"on_each_member's_sign": {"agree": 4, "disagree": 0}, "on_each_pair's_order": {"agree": 3, "disagree": 0, "too_close_to_tell": 3}}, "all methods": {"on_each_member's_sign": {"agree": 4, "disagree": 0}, "on_each_pair's_order": {"agree": 3, "disagree": 0, "too_close_to_tell": 3}}, "HSE06-D3(BJ) against r²SCAN+rVV10": {"on_each_member's_sign": {"agree": 4, "disagree": 0}, "on_each_pair's_order": {"agree": 3, "disagree": 0, "too_close_to_tell": 3}, "mean_difference": -0.0825, "mean_absolute_difference_as_percent_of_the_mean_size": 7.0, "mean_absolute_difference_in_changes_between_members_as_percent_of_their_mean_size": 12.4}, "rev-vdW-DF2 against r²SCAN+rVV10": {"on_each_member's_sign": {"agree": 4, "disagree": 0}, "on_each_pair's_order": {"agree": 3, "disagree": 0, "too_close_to_tell": 3}, "mean_difference": -0.0225, "mean_absolute_difference_as_percent_of_the_mean_size": 1.9, "mean_absolute_difference_in_changes_between_members_as_percent_of_their_mean_size": 2.8}, "ωB97M-V against r²SCAN+rVV10": {"on_each_member's_sign": {"agree": 4, "disagree": 0}, "on_each_pair's_order": {"agree": 3, "disagree": 0, "too_close_to_tell": 3}, "mean_difference": -0.055, "mean_absolute_difference_as_percent_of_the_mean_size": 4.7, "mean_absolute_difference_in_changes_between_members_as_percent_of_their_mean_size": 7.2}, "RPBE against r²SCAN+rVV10": {"on_each_member's_sign": {"agree": 4, "disagree": 0}, "on_each_pair's_order": {"agree": 3, "disagree": 0, "too_close_to_tell": 3}, "mean_difference": -0.06, "mean_absolute_difference_as_percent_of_the_mean_size": 5.1, "mean_absolute_difference_in_changes_between_members_as_percent_of_their_mean_size": 14.5}}}, {"quantity": "the energy of the whole removal from this site by that reagent, in eV", "methods_and_checks": ["A model of a step in thermal atomic layer etching. Materials and reagents are varied systematically, so this pair needn't be a known or workable etch. Each value is the energy of its equation's right side less the left, so a large positive one is a very unfavourable step. What isn't in square brackets is a gas. Each gas is the one written molecule, though some would condense or form dimers, as those of Al and Ga do strongly. Plane-wave PAW DFT, with no zero-point terms. Learned potentials proposed the structures, r²SCAN+rVV10 converged them, and any other method is a single point on those. RPBE has no dispersion term, so can put a state that dispersion binds, as it does a large adsorbed molecule, far too high. This sort missed our check against the temperatures at which chlorosilanes and TiCl₄ begin to etch fluoride powders, which tests only an order. Over 17 cases, the energy of an atom's whole removal from one flat face in r²SCAN+rVV10 put 28 of 38 like pairs (74%) in the measured order, where the mark was 75% and chance gives 50%. Those cases rest on seven slabs, and no other ligand or sort of surface was tested. With two or more ligands on the atom, one search alone can miss a far lower form. "], "members": [{"member": "BaF₂", "note": "[surface] + 2 SiH₄ → [vacancy] + BaH₂ + 2 SiH₃F.", "r²SCAN+rVV10": 8.54, "HSE06-D3(BJ)": 8.4, "rev-vdW-DF2": 8.13, "RPBE": 7.01, "ωB97M-V": 8.64}, {"member": "CaF₂", "note": "[surface] + 2 SiH₄ → [vacancy] + CaH₂ + 2 SiH₃F.", "r²SCAN+rVV10": 8.92, "HSE06-D3(BJ)": 8.77, "rev-vdW-DF2": 8.35, "RPBE": 7.26, "ωB97M-V": 8.78}, {"member": "CdF₂", "note": "[surface] + 2 SiH₄ → [vacancy] + CdH₂ + 2 SiH₃F.", "r²SCAN+rVV10": 2.94, "HSE06-D3(BJ)": 2.36, "rev-vdW-DF2": 2.01, "RPBE": 0.85, "ωB97M-V": 2.79}, {"member": "PbF₂", "note": "[surface] + 2 SiH₄ → [vacancy] + PbH₂ + 2 SiH₃F. With a first anionic ligand this site rebuilds locally, which in three cases gained only 0.1 to 0.2 eV in r²SCAN+rVV10. The other methods probably differ mostly over that, and not over the exchange. The vacancy rebuilds likewise. The whole face can rebuild to a lower form. Its own record lists a doubt.", "r²SCAN+rVV10": 2.71, "HSE06-D3(BJ)": 2.98, "rev-vdW-DF2": 3.33, "RPBE": 3.08, "ωB97M-V": 2.59}, {"member": "SrF₂", "note": "[surface] + 2 SiH₄ → [vacancy] + SrH₂ + 2 SiH₃F.", "r²SCAN+rVV10": 9.14, "HSE06-D3(BJ)": 8.97, "rev-vdW-DF2": 8.61, "RPBE": 7.53, "ωB97M-V": 9.05}], "agreement": {"margin": 0.03, "all methods but RPBE": {"on_each_member's_sign": {"agree": 5, "disagree": 0}, "on_each_pair's_order": {"agree": 9, "disagree": 1}}, "all methods": {"on_each_member's_sign": {"agree": 5, "disagree": 0}, "on_each_pair's_order": {"agree": 9, "disagree": 1}}, "HSE06-D3(BJ) against r²SCAN+rVV10": {"on_each_member's_sign": {"agree": 5, "disagree": 0}, "on_each_pair's_order": {"agree": 9, "disagree": 1}, "mean_difference": -0.154, "mean_absolute_difference_as_percent_of_the_mean_size": 4.1, "mean_absolute_difference_in_changes_between_members_as_percent_of_their_mean_size": 9.2}, "rev-vdW-DF2 against r²SCAN+rVV10": {"on_each_member's_sign": {"agree": 5, "disagree": 0}, "on_each_pair's_order": {"agree": 9, "disagree": 1}, "mean_difference": -0.364, "mean_absolute_difference_as_percent_of_the_mean_size": 9.5, "mean_absolute_difference_in_changes_between_members_as_percent_of_their_mean_size": 17.3}, "ωB97M-V against r²SCAN+rVV10": {"on_each_member's_sign": {"agree": 5, "disagree": 0}, "on_each_pair's_order": {"agree": 10, "disagree": 0}, "mean_difference": -0.08, "mean_absolute_difference_as_percent_of_the_mean_size": 1.9, "mean_absolute_difference_in_changes_between_members_as_percent_of_their_mean_size": 2.9}, "RPBE against r²SCAN+rVV10": {"on_each_member's_sign": {"agree": 5, "disagree": 0}, "on_each_pair's_order": {"agree": 9, "disagree": 1}, "mean_difference": -1.3, "mean_absolute_difference_as_percent_of_the_mean_size": 22.5, "mean_absolute_difference_in_changes_between_members_as_percent_of_their_mean_size": 26.8}}}]}